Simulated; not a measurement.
{"formula": "Ba5SnS6", "space_group": "C2/m", "property": "band gap under pressure", "method": {"name": "r²SCAN+rVV10, from cells of slightly less and more volume with the shape and atoms relaxed, at 0 K", "program": "dft", "known_error": "In our tests of r²SCAN on nine mostly stiff crystals without moments, the gap's dE/d ln V was on average 1.0 eV from the measured one and its dE/dP 7 meV per GPa, though a soft crystal's error per GPa can be many times that."}, "notes": ["The slopes leave out spin–orbit coupling, which can change them.", "The remaining notes are on the crystal's structure and ground state.", "The gap in r²SCAN+rVV10 is typically 20 to 30% too narrow, by our tests."], "values": {"gap_slope_with_pressure_meV_per_GPa": -93.1, "gap_slope_with_log_volume_eV": 4.5, "least_direct_gap_slope_with_log_volume_eV": 4.3, "hydrostatic_bulk_modulus_GPa": 48.3}, "structure": {"cell": {"a": 7.722, "b": 13.371, "c": 7.716, "beta": 109.48}, "sites": [["Ba", "2a", 0, 0, 0], ["Ba", "4g", 0, 0.3341, 0], ["Ba", "4h", 0, 0.1668, 0.5], ["Sn", "2d", 0, 0.5, 0.5], ["S", "4i", 0.2583, 0, 0.744], ["S", "8j", 0.2431, 0.3384, 0.7445]], "relaxed_in": "r²SCAN+rVV10", "starting_structure": "a calculated one from the Alexandria database"}, "ground_state": {"method": "r²SCAN+rVV10", "program": "dft", "energy_above_hull_meV_per_atom": 55, "band_gap_eV": 2.06, "band_gap_with_spin_orbit_eV": 2.06, "magnetic_order": "none"}, "notes_on_the_results": {"notes": ["With 2% less and more volume (steps of 0.02 in ln V), and the shape and atoms relaxed, the pressure changes by +1.01 and −0.92 GPa, which is a bulk modulus of 48.3 GPa. Each 1% of volume changes a by 0.33%, b by 0.34% and c by 0.33%, and the angles too.", "The r²SCAN+rVV10 gap changes by −92 meV when squeezed and by +88 meV when stretched, so dE/d ln V is 4.50 eV and dE/dP is −93.1 meV per GPa.", "The least direct gap changes by −88 meV when squeezed and by +84 meV when stretched, so its dE/d ln V is 4.30 eV and its dE/dP is −89.1 meV per GPa."]}, "run_times": {"this_property": ["r²SCAN+rVV10 relaxation in a fixed cell, 7 runs (12 atoms, 5×5×5 k-mesh): from 9 s (1 step) to 17 s (3 steps) on 16 vCPUs (AMD EPYC), summing to 97 s.", "r²SCAN+rVV10 single point with band energies, 3 runs (12 atoms, 3×3×3 k-mesh): from 7 s (bands at 46 k-points) to 9 s (bands at 51 k-points) on 16 vCPUs (AMD EPYC), summing to 24 s.", "Together these used 32 vCPU-minutes."]}}